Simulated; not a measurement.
{"formula": "Hg2TeO3", "space_group": "Pma2", "property": "Seebeck coefficient against doping and temperature", "of": {"carriers": "holes"}, "method": {"name": "Boltzmann equation at a constant relaxation time, on r²SCAN's bands with spin–orbit coupling and without rVV10", "program": "The DFT code and BoltzTraP2 26.3.1", "known_error": "In our only tests with gaps over 1 eV in r²SCAN, on three oxides and TiCoSb, whose gaps reach 2.2 eV, it fell short of all 14 measured coefficients, typically by a third. Our checks add no k-points between the lines that a note describes, so a value can occasionally be off by several times what they show, above all where many bands cross near an edge, as in a supercell."}, "notes": ["Each mass is that of one parabolic band with as many holes and the same conductivity or Seebeck coefficient.", "The values without an axis are for grains of all orientations side by side.", "While one sign of carrier conducts, the coefficient depends on how the relaxation time changes with energy, and not on its length. The second set of values has scattering in proportion to the density of states, which in doped crystals missed measurements by more, nearly always falling short, and sometimes had the wrong sign.", "The highest power factor is sought among the dopings of 10¹⁷ to 10²¹ per cm³ that give the coefficient the carriers' own sign, and leave the Fermi level within 0.5 eV of the gap.", "Doping only moves the Fermi level in the static crystal's bands, which is crude at 10²¹ per cm³. Phonon drag and polarons are left out, and whether the crystal can be so doped or so heated isn't calculated.", "The remaining notes are on the crystal's structure and ground state.", "The gap in r²SCAN+rVV10 is typically 20 to 30% too narrow, by our tests."], "values": {"net_doping_per_cm3": [1e+18, 1e+19, 1e+20, 1e+21], "seebeck_coefficient_microvolt_per_K": {"300 K": [502, 306, 129, 28], "600 K": [592, 394, 204, 63], "900 K": [649, 451, 258, 98]}, "seebeck_coefficient_with_scattering_by_density_of_states_microvolt_per_K": {"300 K": [454, 260, 89, -18], "600 K": [537, 339, 150, -5], "900 K": [586, 388, 194, 21]}, "seebeck_coefficient_by_axis_microvolt_per_K": {"a": {"300 K": [502, 306, 129, 18], "600 K": [590, 392, 202, 54], "900 K": [646, 449, 255, 98]}, "b": {"300 K": [520, 324, 148, 31], "600 K": [618, 420, 229, 77], "900 K": [678, 480, 286, 123]}, "c": {"300 K": [500, 304, 126, 34], "600 K": [589, 391, 201, 64], "900 K": [645, 447, 254, 92]}}, "conductivity_over_relaxation_time_1e18_per_ohm_m_s": {"300 K": [0.033, 0.33, 3.1, 19], "600 K": [0.028, 0.28, 2.7, 17], "900 K": [0.023, 0.23, 2.1, 14]}, "conductivity_over_relaxation_time_by_axis_1e18_per_ohm_m_s": {"a": {"300 K": [0.033, 0.33, 3.1, 19], "600 K": [0.028, 0.28, 2.7, 16], "900 K": [0.023, 0.22, 2.1, 14]}, "b": {"300 K": [0.0077, 0.077, 0.8, 7.5], "600 K": [0.0079, 0.079, 0.8, 6.6], "900 K": [0.0072, 0.072, 0.71, 5.7]}, "c": {"300 K": [0.057, 0.57, 5.3, 31], "600 K": [0.048, 0.48, 4.5, 28], "900 K": [0.038, 0.38, 3.6, 24]}}, "fermi_level_below_the_valence_band_top_eV": {"300 K": [-0.09, -0.03, 0.06, 0.27], "600 K": [-0.23, -0.11, 0.02, 0.24], "900 K": [-0.41, -0.23, -0.04, 0.21]}, "conductivity_mass_in_electron_masses": {"300 K": [0.86, 0.86, 0.92, 1.5], "600 K": [1.0, 1.0, 1.1, 1.7], "900 K": [1.2, 1.3, 1.3, 1.9]}, "seebeck_mass_in_electron_masses": {"300 K": [1.1, 1.1, 1.1, 0.95], "600 K": [1.1, 1.1, 1.1, 1.1], "900 K": [1.1, 1.1, 1.1, 1.2]}, "highest_power_factor_over_relaxation_time_1e10_W_per_m_K2_s": {"300 K": 5.2, "600 K": 12, "900 K": 18}, "doping_at_that_power_factor_per_cm3": {"300 K": 8e+19, "600 K": 2e+20, "900 K": 3e+20}, "seebeck_coefficient_at_that_power_factor_microvolt_per_K": {"300 K": 145, "600 K": 159, "900 K": 167}, "gap_of_these_bands_eV": 2.25}, "structure": {"cell": {"a": 11.258, "b": 5.841, "c": 3.546}, "sites": [["Hg", "4d", 0.0605, 0.1849, 0], ["Te", "2c", 0.25, 0.5612, 0.4166], ["O", "2c", 0.25, 0.2491, 0.5208], ["O", "4d", 0.1244, 0.5339, 0.053]], "relaxed_in": "r²SCAN+rVV10", "starting_structure": "a calculated one from the Materials Project"}, "ground_state": {"method": "r²SCAN+rVV10", "program": "dft", "energy_above_hull_meV_per_atom": 46, "magnetic_order": "none"}, "notes_on_the_results": {"notes": ["The bands have a gap of 2.25 eV, against a gap of 2.29 eV without spin–orbit coupling.", "Within 0.3 eV of their top, the valence bands have maxima at the zone-boundary point k = (0, 0, 0.5) (one valley) and at the zone-boundary point k = (0, 0.5, 0.5) (one valley, 0.27 eV lower). Here k is in the reciprocal axes of the conventional cell. Valleys with a barrier of under 15 meV between them count as one. Where two bands cross, the interpolation can make the crossing look like a valley.", "The sums count the calculated bands' states within 1.2 eV of the band edges, with BoltzTraP2's limit on the Fermi function's argument (fd._FD_XMAX) set to 60. For the second set, our script finds the mean squared velocity at each energy in bins of 0.005 meV, on up to eight randomly shifted k-meshes.", "BoltzTraP2 interpolated the bands from 909 k-points that symmetry leaves distinct, and misses further points near the edges by about 1 meV. The crystal's lattice planes lie up to 11.3 Å apart, so each k-point near a band edge was put on a line of 16 across the zone, at right angles to those planes. As a check, the sums were repeated with lines of half as many, and with a Fourier series that is smoother from one line to the next, each time with other random shifts. That changes the given tables of Seebeck coefficients and conductivities by 1% or less, with a coefficient's size taken as at least 86 μV/K and at most 500.", "The remaining notes are on the crystal's structure and ground state.", "The crystal lies 46 meV per atom above another structure of this formula, one built by analogy with a form of Hg₂SeO₃, in space group Ibam."]}, "run_times": {"this_property": ["r²SCAN single point, 2 runs (12 atoms): 13 s (48 k-points) and 22 s (160 k-points) on 4 vCPUs (AMD EPYC).", "r²SCAN single point with band energies (12 atoms, 48 k-points, bands at 84 k-points): 14 s on 16 vCPUs (AMD EPYC).", "r²SCAN single point with band energies (12 atoms, 48 k-points, bands at 22 k-points): 15 s on 4 vCPUs (AMD EPYC).", "r²SCAN+SOC single point with band energies, 3 runs (12 atoms, 48 k-points): from 22 s (bands at 42 k-points) to 51 s (bands at 113 k-points) on 16 vCPUs (AMD EPYC), summing to 2.0 min.", "r²SCAN+SOC single point with band energies, 3 runs (12 atoms, 48 k-points, bands at 221 k-points): 3.0 to 5.7 min each on 16 vCPUs (Intel Xeon), summing to 13 min.", "BoltzTraP2, band interpolation and Boltzmann transport, 3 runs (12 atoms, 20 bands): from 32 s (482 irreducible k-points) to 46 s (909 irreducible k-points) on 4 vCPUs (AMD EPYC), summing to 1.9 min.", "BoltzTraP2, band interpolation and search for valleys (12 atoms, 20 bands, 252 irreducible k-points): 3 s on 4 vCPUs (AMD EPYC).", "Together these used 4.2 vCPU-hours."]}}